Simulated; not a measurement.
{"formula": "SmSnF7", "space_group": "P2_1/c", "property": "large polarons", "method": {"name": "r²SCAN, by Fröhlich's model and Feynman's solution of it, from the band masses, the Born charges and the vibrations at Γ", "program": "our DFT code", "known_error": "In our tests on six simple semiconductors and halides, the electrons' coupling lay within 20% of the value that follows from measurements in five (listed by Devreese, arXiv:cond-mat/0004497) and was half of it in CuCl (whose measured phonon we took from memory), and holes, edges of d or f bands and compounds of Pb, Bi or Po weren't tested; none of those tests used our PAW files with 4f in the core."}, "notes": ["Spin–orbit coupling is left out. Where an edge is made of the levels of Sn, other than s levels, it can change that carrier's mass severalfold, and the other values change with the mass.", "With 4f held in the core, the band edges are those of the other electrons, and the real crystal may have a 4f level between them.", "Masses are in electron masses, at the polar phonons' energy from each band edge, and α is the Fröhlich coupling. The model leaves out short-range forces, which can trap a carrier whatever its α.", "The remaining notes are on the crystal's structure and ground state.", "Sm is calculated as trivalent, with its 4f electrons held in the core, so their moment and levels are left out. Its PAW file is pslibrary's, regenerated with an added f projector that was set by agreement with VASP.", "Sm's empty 4f level may really lie below the conduction band, and narrow the gap.", "The gap in r²SCAN is usually too narrow, unless a real 4f level lies inside it.", "The ground state's values with spin–orbit coupling are our DFT code's without it, plus the changes that VASP finds in r²SCAN, since our DFT code can't add it with our PAW files that hold 4f electrons in the core."], "caution": "The crystal's structure or ground state is in some doubt; see the notes after the results.", "values": {"electron_frohlich_coupling": 4.68, "electron_polaron_binding_meV": 231, "electron_polaron_mass_m_e": 2.7, "hole_frohlich_coupling": null, "hole_polaron_binding_meV": null, "hole_polaron_mass_m_e": null, "mean_longitudinal_polar_phonon_meV": 46}, "structure": {"cell": {"a": 9.046, "b": 5.63, "c": 12.172, "beta": 117.96}, "sites": [["Sm", "4e", 0.1877, 0.2413, 0.265], ["Sn", "4e", 0.2726, 0.7445, 0.0425], ["F", "4e", 0.027, 0.7394, 0.9464], ["F", "4e", 0.035, 0.5935, 0.7316], ["F", "4e", 0.2572, 0.5483, 0.1713], ["F", "4e", 0.2708, 0.0255, 0.1382], ["F", "4e", 0.2814, 0.0487, 0.4563], ["F", "4e", 0.2893, 0.5515, 0.4175], ["F", "4e", 0.4822, 0.231, 0.3611]], "relaxed_in": "r²SCAN", "starting_structure": "a calculated one from the Materials Project"}, "ground_state": {"method": "r²SCAN", "program": "our DFT code", "energy_above_hull_meV_per_atom": 0, "magnetic_order_without_4f_moments": "none"}, "notes_on_the_results": {"notes": ["ε∞ is 2.19 and ε₀ is 6.10, and 1/ε∞ − 1/ε₀, as a mean over directions, is 0.293. The longitudinal polar modes that screen most lie between 25 and 79 meV. One mean stands for them only roughly.", "Electrons, at Γ: the conductivity mass is 0.81, and α uses ⟨√m⟩² = 0.81. Summed over the polar modes, α is 4.68, and with a mean phonon of 46 meV the length √(ħ/2mω) is 10.1 Å. The polaron is bound by 231 meV, and its mass is 2.7.", "Holes, at Γ: their bands are flat in some direction, so they have no mass, and the model doesn't apply.", "The remaining notes are on the crystal's structure and ground state.", "Learned potentials relaxed some other structures of this formula and put them higher, and DFT didn't calculate them, so one may still be lower."]}, "run_times": {"this_property": ["Our DFT code, r²SCAN DFPT Γ-point phonons, permittivity and Born charges with their ground state (36 atoms, 24 k-points): 48 min on 16 vCPUs (Intel Xeon 6975P-C).", "Our DFT code, r²SCAN single point with band energies (36 atoms, 24 k-points, bands at 105 k-points): 56 s on 16 vCPUs (Intel Xeon).", "Together these used 13 vCPU-hours."]}}